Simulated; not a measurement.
{"formula": "CsAu", "space_group": "Pm-3m", "property": "refractive index and optical absorption", "method": {"name": "r²SCAN by independent particles, moved to HSE06's gap, without excitons, local fields, phonons or spin–orbit coupling", "program": "dft", "known_error": "In our tests on 54 crystals with direct gaps over 1.2 eV, it missed the refractive index measured below the gap by 3% on average, while Abbe numbers were about a quarter too high, and absorption near the edge was often only half the measured."}, "notes": ["The onsets share the error of HSE06's gap. In our tests on 150 semiconductors to which it gave 1 to 4 eV, HSE06 missed the measured gap by 0.3 eV on average, and was up to about 1 eV too narrow in ionic ones.", "The remaining notes are on the crystal's structure and ground state.", "A real form can lie above another if it is made at high pressure or temperature. DFT can also misrank two forms, as r²SCAN puts rutile above anatase, and hcp Co above bcc.", "In an intermetallic compound, boride, carbide or silicide of a transition metal, the gap in r²SCAN can be too wide as well as too narrow."], "caution": "Some of these results are doubtful; see the notes after them.", "values": {"refractive_index_at_long_wavelengths": 2.44, "electronic_permittivity": 5.95, "refractive_index_at_589_nm": 2.96, "abbe_number": null, "onset_of_direct_absorption_at_1_per_μm_eV": 1.84, "onset_above_band_gap_eV": 0.67, "onset_of_direct_absorption_at_10_per_μm_eV": 2.29, "direct_absorption_at_589_nm_per_μm": 4.1, "efficiency_of_an_ideal_solar_cell_0.5_μm_thick_by_direct_absorption_percent": 14.3}, "structure": {"cell": {"a": 4.274}, "sites": [["Cs", "1a", 0, 0, 0], ["Au", "1b", 0.5, 0.5, 0.5]], "relaxed_in": "r²SCAN", "starting_structure": "a measured one from the Crystallography Open Database"}, "measured": ["The measured optical gap is about 2.6 eV, at the lowest exciton peak, with some absorption below it, at an unstated temperature, by optical absorption, taken here to be of the form with space group Pm-3m (Spicer et al., Physical Review, 1959).", "A measured optical gap includes the effect of vibrations, which usually narrow it, by as much as 1 eV in the widest gaps. The exciton's binding lowers it too, and only some calculations include that. It can lie above a calculated one where the gap is indirect or forbidden, or where it is read from a Tauc plot, which depends on the kind of transition that is assumed."], "ground_state": {"method": "r²SCAN", "program": "dft", "energy_above_hull_meV_per_atom": 6, "magnetic_order": "none"}, "notes_on_the_results": {"notes": ["Every transition is moved down by 0.06 eV, which makes the least direct gap 1.82 eV, as in HSE06. The band gap in HSE06 is 1.17 eV, and without phonons nothing is absorbed between the two.", "The transition across r²SCAN's least direct gap, at R, is allowed: its Kane energy 2|p|²/m is 11.38 eV, as a mean over polarisations. That is summed over the 3 transitions within about 0.03 eV of the lowest.", "Up to 9 eV, the mean ε₂, smoothed, has peaks of 8.9 at 4.1 eV and 3.0 at 6.5 eV.", "Light of 589 nm lies above the direct gap, so the index there is the real part of a complex one, which we haven't tested and which can change fast with the wavelength. The index rises by 0.0857 from 656 to 486 nm, for an Abbe number of 23.0, which doesn't count, since the crystal absorbs at or near those wavelengths.", "Sunlight (AM1.5G) offers 41.5 mA/cm² above the band gap of 1.17 eV, of which a film 500 nm thick on a mirror, with no reflection at its front, absorbs 18.2 by direct transitions. With only the radiative loss of a perfect absorber with that gap, a film's efficiency would be 14.3%. With so indirect a gap a real film also absorbs with a phonon's help, as silicon does, and could be far more efficient.", "Spin–orbit coupling, which is left out, narrows the least direct gap by 0.36 eV, and may move the onsets by as much. The absorption at 589 nm could then be much stronger. A solar cell's efficiency could be far from this one.", "The remaining notes are on the crystal's structure and ground state.", "The crystal lies 6 meV per atom above another structure of this formula, one from Alexandria in space group Cmcm."]}, "run_times": {"this_property": ["HSE06 single point (2 atoms, 256 k-points): 5 s on 16 vCPUs (AMD EPYC).", "r²SCAN single point with independent-particle optics, 2 runs (2 atoms, 256 k-points): 3 s (1 k-point for the optics, 6 empty bands) and 7 s (14 empty bands) on 4 vCPUs (AMD EPYC).", "Together these used 2.0 vCPU-minutes."]}}